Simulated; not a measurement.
{"formula": "NiI2", "space_group": "R-3m", "property": "the electronic and static permittivities, Born charges and optical vibrations at Γ", "method": {"name": "the dielectric response, starting from the crystal as relaxed in r²SCANh", "program": "our DFT code", "run_in": "PBEsol+U", "as_run": ["Perturbation theory here doesn't take r²SCANh with spin, so the crystal was relaxed again in PBEsol+U, with a U of 6.2 eV on Ni. Its cell is then 5.9% smaller, and its gap on the k-mesh is 1.28 eV."], "in_general": "Perturbation theory gives the electronic permittivity and Born charges, without dispersion corrections. Where it can't take the ground state's functional, the crystal is relaxed in another. Harmonic vibrations give the ions' part. Against measurements, r²SCAN's electronic permittivity was typically 5% off (HSE06's 2%), at worst 31% high or 66% low, and the top frequency 3%. Across 120 crystals, r²SCAN's static permittivity was typically 4% off below 20, and 21% above. Our DFT code gives the electrons' response and force constants. A repeat uses VASP. Our own scripts take slopes where VASP gives only forces or Berry phases, impose symmetry and sum rules, find the modes, and apply Gonze and Lee's formulas.", "caveats": ["In our tests on other crystals, without a U, PBEsol's electronic permittivity was typically 10% above measurement, and more at narrow gaps."]}, "notes": ["Our DFT code calculated the response to a field and the vibrations at Γ by perturbation theory in PBEsol+U, for the relaxed crystal, in its magnetic order."], "values": {"electronic_permittivity": 6.46, "static_permittivity": 7.9, "refractive_index": 2.542, "birefringence": 0.38, "lowest_optical_vibration_at_Γ_in_cm⁻¹": 68, "highest_vibration_at_Γ_without_the_longitudinal_shift_in_cm⁻¹": 186, "highest_vibration_at_Γ_with_the_longitudinal_shift_in_cm⁻¹": 189}, "structure": {"cell": {"a": 3.965, "c": 20.804}, "sites": [["Ni", "3a", 0, 0, 0], ["I", "6c", 0, 0, 0.2592]], "relaxed_in": "r²SCANh", "starting_structure": "a calculated one from the Materials Project"}, "notes_on_the_results": {"notes": ["Perturbation theory here doesn't take r²SCANh with spin, so the crystal was relaxed again in PBEsol+U, with a U of 6.2 eV on Ni. Its cell is then 5.9% smaller, and its gap on the k-mesh is 1.28 eV. In our tests on other crystals, without a U, PBEsol's electronic permittivity was typically 10% above measurement, and more at narrow gaps.", "Electronic permittivity ε∞, with the ions held: 7.09 in the plane of a and b and 5.21 along c, with a mean of 6.46. Well below the gap and above the vibrations, the mean gives a refractive index of 2.542, and the birefringence is 0.380, with the lower index for a field along c.", "Born charges in e, as means over directions: Ni +1.61 (principal values +0.77, +2.02 and +2.02), I −0.80 (principal values −1.01, −1.01 and −0.39).", "Static permittivity, with the ions free and the cell held: 9.07 in the plane of a and b and 5.41 along c, with a mean of 7.85. Of the 1.39 that the ions add to the mean, 1.32 comes from the vibration at 155 cm⁻¹ (kinetic energy 81% Ni and 19% I). The polar vibrations' mean frequency, weighted by what each adds and taken over inverse squares, is 156 cm⁻¹.", "Optical vibrations at Γ, without the longitudinal shift, in cm⁻¹: 68 (×2), 122, 155* (×2), 186*. Those marked * are infrared-active. The lowest one's kinetic energy is 100% I, and the highest one's 81% Ni and 19% I. With the field that a long polar wave brings, the highest frequency in any direction is 189 cm⁻¹."]}, "run_times": {"this_calculation": ["Our DFT code, PBEsol+U single point (6 atoms, 64 k-points, spin-polarised): 4 s on 4 vCPUs (AMD EPYC).", "Our DFT code, PBEsol+U relaxation, 2 runs (6 atoms, spin-polarised): 27 s (64 k-points, 10 steps) and 28 s (256 k-points, 4 steps) on 4 vCPUs (AMD EPYC).", "Our DFT code, PBEsol+U single point with band energies, 5 runs (6 atoms, 256 k-points, spin-polarised): from 7 s (bands at 12 k-points) to 16 s (bands at 53 k-points) on 4 vCPUs (AMD EPYC), summing to 55 s.", "Our DFT code, PBEsol+U DFPT Γ-point phonons, permittivity and Born charges with their ground state (6 atoms, 128 k-points, 128-point k-mesh for the field's response in a reduced basis, spin-polarised): 2.8 min on 16 vCPUs (AMD EPYC).", "Together these used 52 vCPU-minutes."]}}